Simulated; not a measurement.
{"formula": "V12Sn3As", "space_group": "Pmmm", "property": "orbital make-up of the electronic states", "method": {"name": "r²SCAN, with Löwdin's projections of the states", "program": "our DFT code", "known_error": "In our tests on 61 crystals, our DFT code and VASP agreed within 0.05 eV on a centre and 1 point on a share nine times in ten, but another choice of orbitals often changes a share by 10 to 60% of itself, and typically moves a centre by 0.1 eV, or by 0.3 for an early metal's d and 0.7 for a metal's p."}, "notes": ["Our DFT code projects the states on free atoms' orbitals, made orthogonal by Löwdin's method, and our own script averages over energy, so counts and shares are approximate.", "A shell's centre is the mean energy of the middle 80% of its filled states, over all its element's atoms, and its marks are the means around their 10% and 90% points. Its count includes its share of the bonds, so a formally empty shell has one too.", "Energies are from the Fermi level, and states are counted down to −17 eV. A shell may have gaps between its marks, so its centre is a mean and needn't be a level. Weight in a distant band can pull a mark far out, and the centre too.", "Densities of states are of both spins, and are converged to about 5%, except beside narrow peaks and in dips. Those at the Fermi level are averaged over about 0.1 eV, so beside a steep edge they take in its tail.", "The rest of the states lies in shells that aren't named, such as most elements' outer s, or in no orbital, as between the atoms. Most metals' empty p shells aren't projected on, so their neighbours' counts and shares take in part of that weight.", "These states are calculated without spin–orbit coupling, which would split Sn 5p.", "The remaining notes are on the crystal's structure and ground state.", "r²SCAN can give a metal moments that are too large, or that the real one lacks, and can choose the wrong order."], "values": {"filled_shells": {"V 3d": {"electrons_per_atom": 4.0, "centre_eV": -1.45, "lower_mark_eV": -3.7, "upper_mark_eV": -0.3}, "Sn 5s": {"electrons_per_atom": 1.3, "centre_eV": -8.62, "lower_mark_eV": -9.4, "upper_mark_eV": -6.0}, "Sn 5p": {"electrons_per_atom": 3.3, "centre_eV": -3.41, "lower_mark_eV": -5.2, "upper_mark_eV": -1.4}, "As 4s": {"electrons_per_atom": 1.5, "centre_eV": -12.41, "lower_mark_eV": -12.6, "upper_mark_eV": -10.1}, "As 4p": {"electrons_per_atom": 3.8, "centre_eV": -4.73, "lower_mark_eV": -5.7, "upper_mark_eV": -2.6}}, "states_at_the_fermi_level_per_eV_per_atom": 0.9, "mean_states_per_eV_per_atom_in_ranges_from_the_fermi_level": {"−1.5 to 0 eV": 1.21, "−0.3 to 0 eV": 1.13, "0 to 0.3 eV": 0.65, "0 to 1.5 eV": 0.73}, "shares_at_the_fermi_level_percent": {"V 3d": 90, "Sn 5p": 2, "the rest": 7}, "states_at_the_fermi_level_per_eV_per_atom_of_its_element": {"V 3d": 1.09, "Sn 5s": 0.008, "Sn 5p": 0.11, "As 4s": 0.009, "As 4p": 0.069}}, "structure": {"cell": {"a": 4.895, "b": 4.897, "c": 9.804}, "sites": [["V", "2i", 0.2492, 0, 0], ["V", "2j", 0.2637, 0, 0.5], ["V", "2r", 0, 0.5, 0.1265], ["V", "2r", 0, 0.5, 0.3819], ["V", "4v", 0.5, 0.2572, 0.262], ["Sn", "1f", 0.5, 0.5, 0], ["Sn", "2q", 0, 0, 0.2525], ["As", "1h", 0.5, 0.5, 0.5]], "relaxed_in": "r²SCAN", "starting_structure": "a calculated one, made by putting other elements into a structure from the Materials Project or the Crystallography Open Database and relaxing it with the learned potential PET-OMat"}, "ground_state": {"method": "r²SCAN", "program": "our DFT code", "energy_above_hull_meV_per_atom": 36, "magnetic_order": "antiferromagnetic"}, "notes_on_the_results": {"notes": ["Within 1.5 eV of the Fermi level the density of states, per eV and atom and averaged over about 0.1 eV, is highest (1.50) at −0.50 eV. It stays above half of that from −2.12 to +0.13 eV, which reaches beyond those 1.5 eV. Within 1.5 eV of the Fermi level it is lowest (0.47) at +0.30 eV."]}, "run_times": {"this_property": ["Our DFT code, r²SCAN single point with density of states (32 atoms, 112 k-points, 686-point k-mesh for the density of states, spin-polarised): 13 min on 16 vCPUs (AMD EPYC)."]}}